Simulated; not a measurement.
{"material": "amorphous Fe₆₄B₂₂Si₁₄", "nominal_atomic_percent": {"B": 22.0, "Fe": 64.0, "Si": 14.0}, "how_its_cells_were_made": "The learned potential PET-OMat-S 1.0 cooled 4 melts of about 100 atoms (starting temperature 2500 to 2600 K) at 68 to 71 K/ps, with its pressure corrected to DFT's, to 45% of their starting temperature, and then to 300 K in a few ps. VASP, in r²SCAN at one k-point, with collinear spin from a ferromagnetic start, then relaxed each glass's atoms and volume at 0 K. So fast a quench leaves more disorder than a real glass has, and the composition may really crystallise or unmix.", "cell": "Number 3 of 4. One cell's values scatter about the glass's.", "atoms_in_the_cell": {"B": 22, "Fe": 64, "Si": 14}, "structure": {"method": "A learned potential's quench, relaxed in r²SCAN by VASP.", "cubic_cell_side_angstrom": 10.098, "positions_angstrom": {"B": [[9.23, 4.18, 3.33], [2.19, 6.29, 4.91], [5.27, 3.75, 3.94], [2.96, 7.81, 1.18], [8.17, 2.93, 2.62], [6.12, 9.6, 0.51], [5.98, 8.98, 4.74], [6.62, 3.16, 5.02], [2.95, 0.93, 9.9], [9.52, 5.75, 0.38], [4.45, 0.76, 2.57], [8.12, 0.56, 5.66], [0.42, 3.97, 6.22], [2.24, 2.94, 3.47], [1.83, 6.59, 8.03], [4.46, 9.91, 4.21], [4.4, 7.77, 7.44], [7.47, 6.25, 5.19], [2.97, 9.2, 4.93], [1.29, 7.94, 2.0], [4.38, 7.6, 2.31], [0.27, 8.63, 6.21]], "Fe": [[4.17, 3.47, 2.09], [4.54, 9.31, 6.22], [7.22, 4.55, 3.52], [0.27, 9.96, 2.22], [2.53, 7.75, 6.47], [0.25, 6.0, 2.28], [8.13, 1.36, 1.28], [4.13, 9.5, 0.67], [2.07, 2.72, 5.57], [9.12, 6.14, 4.22], [9.86, 1.97, 6.32], [5.35, 1.58, 0.74], [6.27, 2.1, 2.97], [2.97, 9.15, 2.82], [8.02, 8.09, 8.64], [9.12, 2.08, 8.99], [5.65, 9.29, 2.61], [0.75, 8.35, 8.27], [8.34, 8.28, 5.51], [2.61, 5.03, 8.97], [8.49, 4.23, 5.56], [6.17, 7.5, 6.34], [2.65, 1.42, 1.86], [4.18, 7.37, 4.5], [6.75, 7.36, 3.6], [7.83, 8.97, 1.31], [2.6, 6.44, 2.86], [3.05, 2.97, 10.01], [3.19, 9.63, 8.27], [1.18, 8.07, 4.28], [0.32, 6.58, 6.21], [5.69, 5.36, 5.23], [5.8, 7.36, 0.74], [0.19, 2.34, 2.94], [0.79, 1.82, 0.48], [9.83, 10.09, 4.69], [5.19, 4.5, 9.61], [8.01, 6.04, 7.14], [9.69, 7.78, 0.61], [4.84, 1.37, 8.47], [1.54, 6.56, 0.29], [8.29, 2.15, 4.42], [5.97, 1.02, 5.15], [1.19, 3.14, 7.96], [4.86, 3.16, 5.98], [9.17, 9.95, 7.34], [7.91, 6.29, 1.7], [7.27, 0.44, 9.16], [7.7, 9.96, 3.6], [5.24, 5.65, 2.61], [9.06, 3.87, 1.16], [3.96, 2.02, 4.01], [1.64, 0.05, 6.27], [2.12, 5.02, 6.56], [1.71, 9.35, 0.31], [1.77, 4.1, 1.87], [5.52, 8.91, 8.75], [4.29, 5.7, 7.15], [10.01, 6.0, 8.54], [3.55, 7.33, 9.23], [7.38, 2.14, 6.93], [3.41, 4.64, 4.31], [0.92, 4.53, 4.32], [7.67, 5.13, 9.59]], "Si": [[9.0, 3.95, 7.76], [1.77, 0.83, 4.03], [3.69, 1.25, 6.35], [3.55, 3.39, 7.74], [6.78, 9.75, 7.0], [6.59, 3.87, 1.35], [0.7, 4.12, 9.89], [6.34, 4.31, 7.39], [6.83, 2.71, 9.25], [9.15, 8.08, 3.05], [9.46, 9.95, 9.87], [1.1, 0.8, 8.41], [3.63, 5.59, 0.9], [6.01, 6.58, 8.57]]}}, "density": {"method": "The volume that VASP's r²SCAN gave after the learned potential's quench.", "known_error": "Against 31 measured amorphous metals it was 3% high on average, and its root-mean-square error in a change was 9%.", "g_per_cm3": 6.78}}